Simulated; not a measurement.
{"formula": "MgAg2Sn", "space_group": "P4/mmm", "property": "band gap", "method": {"name": "HSE06, without phonons or spin–orbit coupling", "program": "dft", "known_error": "In our tests HSE06 closed several narrow gaps, of up to 0.3 eV, and an optical one of 0.75 eV. A zero can also be false where the real crystal has a lower symmetry."}, "notes": ["The remaining notes are on the crystal's structure and ground state.", "r²SCAN puts grey tin, the reference for Sn, about 0.1 eV per atom too far below white tin, the metal (against the real difference in Mehl et al., arXiv:2010.07168). So a metal's formation energy can be about 0.1 eV too high for each Sn atom, as our fit to measured intermetallics also finds, with a wide scatter. That changes its energy above the hull only where elemental Sn is a competing phase."], "caution": "The crystal's structure or ground state is in some doubt; see the notes after the results.", "values": {"band_gap_eV": 0.0, "band_gap_with_spin_orbit_eV": null}, "structure": {"cell": {"a": 4.305, "c": 4.193}, "sites": [["Mg", "1a", 0, 0, 0], ["Ag", "2e", 0, 0.5, 0.5], ["Sn", "1c", 0.5, 0.5, 0]], "relaxed_in": "r²SCAN", "starting_structure": "a calculated one from the Alexandria database"}, "ground_state": {"method": "r²SCAN", "program": "dft", "energy_above_hull_meV_per_atom": 44, "band_gap_eV": 0.0, "band_gap_with_spin_orbit_eV": 0.0, "magnetic_order": "none"}, "notes_on_the_results": {"notes": ["HSE06 with spin–orbit coupling wasn't run, since so plain a metal would have no gap with it either.", "The remaining notes are on the crystal's structure and ground state.", "Learned potentials relaxed some other structures of this formula and put them higher, and DFT didn't calculate them, so one may still be lower."]}, "run_times": {"this_property": ["HSE06 single point with band energies (4 atoms, 250 k-points, bands at 8 k-points): 18 s on 16 vCPUs (Intel Xeon)."]}}